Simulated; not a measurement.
{"formula": "TaNi3Pd2", "space_group": "Cmmm", "property": "plasma frequency and Fermi velocity", "method": {"name": "r²SCAN", "program": "The DFT code and BoltzTraP2 26.3.1", "known_error": "In our tests on 28 metals, its plasma frequencies missed the measured ones by 13% in the median and were mostly too high, most of all in the magnets Fe and FeSn, at 1.7 and 2.6 times the measured."}, "notes": ["BoltzTraP2 interpolated the bands from 399 irreducible k-points. The sums over the Fermi surface are at 300 K, without spin–orbit coupling. The plasma frequency is Drude's, unscreened. All electrons are taken to have one mean free path λ, which isn't calculated. Correlations that make electrons heavier are left out."], "structure": {"cell": {"a": 3.798, "b": 11.266, "c": 3.652}, "sites": [["Ta", "2a", 0, 0, 0], ["Ni", "2c", 0.5, 0, 0.5], ["Ni", "4j", 0, 0.1631, 0.5], ["Pd", "4i", 0, 0.3369, 0]], "relaxed_in": "r²SCAN", "starting_structure": "a calculated one from the Alexandria database"}, "values": {"plasma_frequency_eV": 3.61, "rms_fermi_velocity_1e5_m_per_s": 3.66, "resistivity_times_mean_free_path_1e-16_ohm_m2": 15.4, "lowest_plasma_frequency_eV": 2.89, "highest_plasma_frequency_eV": 4.08, "resistivity_times_mean_free_path_along_best_axis_1e-16_ohm_m2": 12.3, "resistivity_times_mean_free_path_along_worst_axis_1e-16_ohm_m2": 21.8}, "ground_state": {"method": "r²SCAN", "program": "dft", "energy_above_hull_meV_per_atom": 95, "magnetic_order": "none"}, "notes_on_the_results": {"notes": ["The plasma frequency is 4.08 eV along c, 3.75 along a and 2.89 along b, with a root mean square of 3.61. On their own k-mesh, these sums have 0.48 states per eV and atom at the Fermi level.", "The resistivity times λ is 12.3 × 10⁻¹⁶ Ω m² along c, 14.7 along a and 21.8 along b, with a harmonic mean of 15.4."]}, "run_times": {"this_property": ["r²SCAN single point with band energies, 3 runs (6 atoms, 576 k-points): from 23 s (bands at 165 k-points) to 32 s (bands at 320 k-points) on 4 vCPUs (Intel Xeon), summing to 86 s.", "BoltzTraP2, band interpolation and Boltzmann transport, 2 runs (6 atoms, 5 bands): 4 s (165 irreducible k-points) and 5 s (399 irreducible k-points) on 4 vCPUs (Intel Xeon).", "Together these used 6.3 vCPU-minutes."]}}